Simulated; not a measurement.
{"formula": "Sr2MgAs2", "space_group": "Cmc2_1", "property": "piezoelectric response", "method": {"name": "r²SCAN+rVV10, from the Berry phases and stresses of strained cells, the Born charges and the vibrations at Γ, at 0 K, with the response to a field in r²SCAN", "program": "dft", "known_error": "In our tests of r²SCAN on three crystals like wurtzite, d₃₃ was 2 to 20% from the measured one, and a soft crystal's coefficients, or those whose electrons' and atoms' parts largely cancel, can be much further off."}, "notes": ["The coefficients are the independent ones of one domain, in Voigt's notation, with x along a and y in the plane of a and b. e is for a held strain, and d for a free crystal. Both change sign in the inverted crystal.", "The remaining notes are on the crystal's structure and ground state.", "The gap in r²SCAN+rVV10 is typically 20 to 30% too narrow, by our tests."], "values": {"largest_longitudinal_e_C_per_m2": 0.43, "largest_longitudinal_d_pC_per_N": 12.3, "largest_shear_d_pC_per_N": 19.9, "size_of_hydrostatic_d_pC_per_N": 2.3, "largest_longitudinal_g_mV_m_per_N": 94.4, "largest_thickness_coupling_k2_percent": 2.5, "largest_shear_thickness_coupling_k2_percent": 5.9, "largest_clamped_film_e31f_C_per_m2": 0.6, "largest_harvesting_figure_GPa": 2.9, "e_C_per_m2": {"e15": -0.02, "e24": -0.31, "e31": 0.08, "e32": -0.38, "e33": 0.43}, "d_pC_per_N": {"d15": -0.5, "d24": -11.9, "d31": 0.2, "d32": -10.2, "d33": 12.3}, "elastic_constants_GPa": {"C11": 98.4, "C12": 27.1, "C13": 27.3, "C22": 74.8, "C23": 30.9, "C33": 59.9, "C44": 25.9, "C55": 36.9, "C66": 34.8}}, "structure": {"cell": {"a": 4.438, "b": 16.758, "c": 7.66}, "sites": [["Sr", "4a", 0, 0.0366, 0], ["Sr", "4a", 0, 0.2037, 0.3339], ["Mg", "4a", 0, 0.405, 0.1493], ["As", "4a", 0, 0.1713, 0.7329], ["As", "4a", 0, 0.44, 0.7966]], "relaxed_in": "r²SCAN+rVV10", "starting_structure": "a calculated one, made by putting other elements into a structure from the Materials Project or the Crystallography Open Database and relaxing it with the learned potential PET-OMat"}, "ground_state": {"method": "r²SCAN+rVV10", "program": "dft", "energy_above_hull_meV_per_atom": 0, "magnetic_order": "none"}, "notes_on_the_results": {"notes": ["The longitudinal e is largest in size along c, at +0.43 C/m². Of that, +0.07 comes from the electrons with the atoms held, and +0.36 from the atoms' shifts, to which the vibration at 142 cm⁻¹ (71% As and 28% Sr, by kinetic energy) gives +0.23.", "A plate's most nearly longitudinal thickness vibration has a coupling k² of up to 2.5%, with the plate's normal along c. Along it, the static permittivity with the cell held is 13.7, and the stiffness against stretching is 60 GPa. A shear thickness vibration's k² is up to 5.9%, with the normal along (x, y, z) = (0.00, 0.50, 0.87). Its motion is along (x, y, z) = (0.00, 0.79, −0.61), with an e of 0.38 C/m² in size and a stiffness at zero field of 19.3 GPa. The static permittivity along that normal is 13.8.", "In a film that its substrate holds in the plane, the transverse coefficient e₃₁,f, which is the charge on its faces for a stretch in the plane, is up to 0.60 C/m² in size, with the film's normal along c. With that normal, e₃₁,f is −0.60 C/m² for a stretch along (x, y, z) = (0.00, 1.00, 0.00), against −0.12 for one across that. Of the −0.60, −0.01 comes from the electrons with the atoms held, and −0.59 from the atoms' shifts. The harvesting figure e₃₁,f²/ε is up to 2.9 GPa, with the normal along c, where the film's relative permittivity is 14.0.", "In size, the largest longitudinal d is 12.3 pC/N, along c. The largest voltage coefficient g of a plate with electrodes on its faces, which is d over the free crystal's permittivity, both along its normal, is 94.4 mV m/N, along c. The largest shear coefficient of any cut is 19.9 pC/N in size, with the field along (x, y, z) = (0.00, 0.53, 0.85), and the shear in a plane that contains the field. The hydrostatic coefficient, which is the polarisation that an equal pressure on all sides gives, is 2.3 pC/N in size. For a field along the polar axis, in whichever sense gives the larger result, the least of the three principal strain coefficients is −10.2 pC/N."]}, "run_times": {"this_property": ["r²SCAN+rVV10 finite-difference Γ-point phonons with their ground state (10 atoms, 48 k-points): 1.7 min on 16 vCPUs (Intel Xeon).", "r²SCAN DFPT permittivity and Born charges with their ground state (10 atoms, 48 k-points, 162-point k-mesh for the density and further k-points of its own for the field's response): 80 s on 16 vCPUs (AMD EPYC).", "r²SCAN+rVV10 single point with Berry-phase polarisation, 7 runs (10 atoms, 320 k-points): 16 to 61 s each on 16 vCPUs (Intel Xeon), summing to 4.2 min.", "Together these used 1.9 vCPU-hours."]}}